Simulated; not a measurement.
{"formula": "K3Ta2BS11", "space_group": "Cc", "property": "relaxed structure and formation energy", "method": {"name": "r²SCAN+rVV10", "program": "dft"}, "notes": ["A learned potential took the relaxation's first steps, and DFT finished it. No distortion of lower symmetry was looked for, except any that an order of spins or orbitals brings, so the crystal may be unstable against one.", "The values with spin–orbit coupling rest on a further run, with no atom moved. All the others leave it out.", "The hull is built from a list of measured and predicted phases of these elements, in the same method. Most of those were relaxed by a learned potential and then loosely by DFT, which in a few left the potential's cell as it was.", "In our tests the cohesive energies of 22 transition metals missed by 0.4 eV per atom on average, and a compound carries its elements' errors in proportion.", "A label such as K1 counts that element's sites, in the structure's order.", "Our list of phases has no other structure of this formula, so none was compared.", "The gap in r²SCAN+rVV10 is typically 20 to 30% too narrow, by our tests."], "structure": {"cell": {"a": 14.075, "b": 12.497, "c": 9.463, "beta": 99.74}, "sites": [["K", "4a", 0, 0.0644, 0], ["K", "4a", 0.1233, 0.4097, 0.7427], ["K", "4a", 0.2636, 0.0804, 0.691], ["Ta", "4a", 0.1952, 0.2296, 0.2684], ["Ta", "4a", 0.3891, 0.2885, 0.0927], ["B", "4a", 0.479, 0.1757, 0.9058], ["S", "4a", 0.0395, 0.1637, 0.6842], ["S", "4a", 0.0938, 0.2976, 0.0534], ["S", "4a", 0.1018, 0.3617, 0.3966], ["S", "4a", 0.1294, 0.0808, 0.3343], ["S", "4a", 0.2057, 0.1981, 0.0147], ["S", "4a", 0.3026, 0.4094, 0.2326], ["S", "4a", 0.3013, 0.4529, 0.021], ["S", "4a", 0.3277, 0.2568, 0.4733], ["S", "4a", 0.3674, 0.167, 0.3082], ["S", "4a", 0.4085, 0.2905, 0.8345], ["S", "4a", 0.416, 0.0954, 0.0266]], "relaxed_in": "r²SCAN+rVV10", "before_relaxation": {"source": "a guess, made by putting other elements into another crystal's structure, and relaxing or resizing it with learned potentials", "space_group": "Cc", "cell": {"a": 14.281, "b": 12.845, "c": 9.562, "beta": 98.51}, "sites": [["K", "4a", 0, 0.061, 0], ["K", "4a", 0.123, 0.4078, 0.7487], ["K", "4a", 0.2708, 0.0843, 0.701], ["Ta", "4a", 0.199, 0.2272, 0.2709], ["Ta", "4a", 0.3921, 0.2868, 0.0938], ["B", "4a", 0.4868, 0.1766, 0.9109], ["S", "4a", 0.0382, 0.1619, 0.6836], ["S", "4a", 0.1016, 0.286, 0.053], ["S", "4a", 0.107, 0.3591, 0.3943], ["S", "4a", 0.136, 0.081, 0.337], ["S", "4a", 0.2148, 0.1912, 0.022], ["S", "4a", 0.3016, 0.4056, 0.2264], ["S", "4a", 0.3028, 0.4431, 0.0167], ["S", "4a", 0.3275, 0.2594, 0.471], ["S", "4a", 0.3692, 0.1706, 0.3098], ["S", "4a", 0.4166, 0.2871, 0.8397], ["S", "4a", 0.4258, 0.0986, 0.0326]]}}, "values": {"formation_energy_eV_per_atom": -1.025, "energy_above_hull_meV_per_atom": 7, "cohesive_energy_eV_per_atom": 4.53, "band_gap_eV": 2.11, "gap_is_direct": false, "least_direct_gap_eV": 2.13, "density_g_per_cm3": 3.41, "volume_Å3_per_atom": 24.13, "magnetic_order": "none", "formation_energy_with_spin_orbit_eV_per_atom": -1.023, "band_gap_with_spin_orbit_eV": 2.07, "least_direct_gap_with_spin_orbit_eV": 2.09, "dimensions_of_bonding": 3, "is_polar": true, "nearest_neighbours_Å": {"B–S": 1.81, "S–S": 2.07, "Ta–S": 2.21, "K–S": 3.16}, "neighbours": {"K1": "10 S (9 at 3.16 to 3.44 and 1 at 3.89 Å) [2 more S at 4.04 to 4.11 Å]", "K2 and K3": "10 S at 3.21 to 3.93 Å [more S from 4.06 Å]", "Ta1 and Ta2": "7 S at 2.21 to 2.80 Å [distorted TaS₇ pentagonal bipyramid]", "B": "3 S (2 at 1.81 and 1 at 1.86 Å)", "S1 and S4": "1 Ta at 2.21 to 2.23 Å and 4 K at 3.17 to 3.58 Å", "S2, S7 and S8": "1 S at 2.07 to 2.09 Å, 1 Ta at 2.43 to 2.48 Å (S–S–Ta 65 to 66°) and 2 K at 3.16 to 3.36 Å", "S3": "1 B at 1.81 Å, 1 Ta at 2.54 Å (B–S–Ta 116°) and 2 K at 3.24 and 3.29 Å", "S5": "1 S at 2.09 Å, 2 Ta at 2.46 and 2.80 Å and 4 K at 3.33 to 3.89 Å", "S6": "1 S at 2.07 Å, 2 Ta at 2.46 and 2.76 Å and 2 K at 3.40 and 3.44 Å", "S9": "1 S at 2.08 Å, 2 Ta at 2.51 and 2.60 Å and 2 K at 3.52 and 3.88 Å", "S10": "1 B at 1.81 Å, 1 Ta at 2.50 Å (B–S–Ta 77°) and 2 K at 3.46 and 3.89 Å", "S11": "1 B at 1.86 Å, 1 Ta at 2.54 Å (B–S–Ta 75°) and 3 K (1 at 3.27, 1 at 3.52 and 1 at 3.60 Å)"}, "shortest_distances_of_other_pairs_Å": {"Ta–B": 2.73, "Ta–Ta": 3.51, "K–B": 3.56, "K–Ta": 3.94}, "lowest_mixture_of_other_formulas": [{"formula": "KTaS3", "space_group": "Pnma", "share_of_atoms": 0.368, "formation_energy_eV_per_atom": -1.32, "structure_is_from": "our own calculations"}, {"formula": "K2B2S7", "space_group": "C2/c", "share_of_atoms": 0.324, "formation_energy_eV_per_atom": -0.776, "structure_is_from": "the Materials Project"}, {"formula": "KTaS5", "space_group": "P2_1/c", "share_of_atoms": 0.309, "formation_energy_eV_per_atom": -0.96, "structure_is_from": "the Materials Project"}], "energy_above_that_mixture_meV_per_atom": 7}, "notes_on_the_results": {"notes": ["Through its 7 S, Ta1 shares a face with 1 Ta, and a corner with 1 B. Through its 7 S, Ta2 shares a face with 1 Ta, and an edge with 1 B. Through its 3 S, B shares an edge with 1 Ta, and a corner with 1 Ta. That count leaves out K.", "The formation energy is relative to bcc K, bcc Ta, α-rhombohedral B and orthorhombic S₈.", "The relaxed crystal is itself among the listed phases, one built by analogy with a form of K₃Ta₂AsS₁₁.", "No moments survive from a start with parallel spins.", "The band gap is indirect, from a point near k = (0.24, 0, 0.26) to a point near k = (0, 0.52, 0). The least direct gap lies at a point near k = (0, 0.52, 0). Here k is in the reciprocal axes of the conventional cell."], "on_the_method": {"known_error": "On compounds with a large volume per atom in our tests, it missed measured formation enthalpies by 0.06 eV per atom and volumes by 1.7% on average. Its competing phases and elements may have used any of our builds. Put on one zero, their energies agreed within 0.13 meV per atom in nine of ten, but about one magnetic run in fifty ended in another state."}}, "run_times": {"relaxation_and_ground_state": ["The learned potential PET-MAD, first guess at the structure, which DFT may not use (34 atoms): 11 s on 4 vCPUs (AMD EPYC).", "r²SCAN+rVV10 single point, 3 runs (34 atoms): from 13 s (12 k-points) to 78 s (48 k-points) on 16 vCPUs (Intel Xeon), summing to 1.9 min.", "r²SCAN+rVV10 relaxation (34 atoms, 12 k-points, 8 steps): 28 s on 16 vCPUs (Intel Xeon).", "r²SCAN+rVV10 single point with band energies, 3 runs (34 atoms, 12 k-points): from 20 s (bands at 15 k-points) to 48 s (bands at 34 k-points) on 16 vCPUs (Intel Xeon), summing to 1.8 min.", "r²SCAN+rVV10+SOC single point with band energies (34 atoms, 12 k-points, bands at 11 k-points): 37 s on 16 vCPUs (Intel Xeon).", "Together these used 76 vCPU-minutes."]}}